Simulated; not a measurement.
{"formula": "Rb2Cr2O7", "space_group": "P-1", "property": "refractive index and optical absorption", "method": {"name": "r²SCAN by independent particles, moved to HSE06's gap, without excitons, local fields, phonons or spin–orbit coupling", "program": "dft", "known_error": "In our tests on 54 crystals with direct gaps over 1.2 eV, it missed the refractive index measured below the gap by 3% on average, while Abbe numbers were about a quarter too high, and absorption near the edge was often only half the measured."}, "notes": ["The chromate ion also absorbs light below this gap, by an excitation within the ion, so the gap is no edge of absorption. The onsets and the Abbe number are then too high, and the index too low.", "The onsets share the error of HSE06's gap. We have no test on chromates, and in our tests on 35 oxides of other early transition metals with wide gaps, HSE06 lay 1.0 eV above the measured edge of absorption on average.", "Coordinates of k are in the reciprocal axes of the conventional cell.", "The remaining notes are on the crystal's structure and ground state.", "In a chromate or an alkali metal's vanadate, the gap in r²SCAN can be too wide, as four were by 15 to 23% in our tests."], "structure": {"cell": {"a": 7.418, "b": 7.632, "c": 7.818, "alpha": 107.96, "beta": 92.58, "gamma": 109.47}, "sites": [["Rb", "2i", 0.117, 0.0006, 0.2512], ["Rb", "2i", 0.3088, 0.5932, 0.7376], ["Cr", "2i", 0.201, 0.512, 0.2395], ["Cr", "2i", 0.4194, 0.1368, 0.7837], ["O", "2i", 0.0287, 0.3325, 0.0902], ["O", "2i", 0.1113, 0.6549, 0.3745], ["O", "2i", 0.2675, 0.1684, 0.6528], ["O", "2i", 0.3123, 0.4256, 0.3547], ["O", "2i", 0.3242, 0.0952, 0.9548], ["O", "2i", 0.3687, 0.6451, 0.1279], ["O", "2i", 0.4806, 0.9564, 0.6746]], "relaxed_in": "r²SCAN", "starting_structure": "a measured one from the Crystallography Open Database"}, "values": {"refractive_index_at_long_wavelengths": 1.87, "electronic_permittivity": 3.49, "refractive_index_at_589_nm": 1.93, "refractive_index_at_589_nm_by_polarisation": {"at 54° from b": 1.86, "nearly perpendicular to the ab plane": 1.93, "at 34° from a": 1.99}, "birefringence_at_long_wavelengths": 0.117, "birefringence_at_589_nm": 0.128, "abbe_number": 19, "onset_of_direct_absorption_at_1_per_μm_eV": 4.23, "onset_above_band_gap_eV": 0.03, "onset_of_direct_absorption_at_10_per_μm_eV": 4.38, "direct_absorption_at_589_nm_per_μm": 0, "efficiency_of_an_ideal_solar_cell_0.5_μm_thick_by_direct_absorption_percent": 0.0}, "measured": ["Measured on Rb2Cr2O7 (phase not stated): refractive index 1.824 (at 589 nm, greatest principal value).", "Measured on Rb2Cr2O7 (phase not stated): refractive index 1.712 (at 589 nm, least principal value)."], "ground_state": {"method": "r²SCAN", "program": "dft", "energy_above_hull_meV_per_atom": 0, "magnetic_order": "none"}, "notes_on_the_results": {"notes": ["Every transition is moved up by 1.22 eV, which makes the least direct gap 4.23 eV, as in HSE06. The band gap in HSE06 is 4.20 eV, and without phonons nothing is absorbed between the two.", "The transition across r²SCAN's least direct gap, at a point near k = (0.2, 0.27, −0.41), is weak: its Kane energy 2|p|²/m is 0.07 eV, as a mean over polarisations. The first transition at that point whose mean Kane energy is 1 eV or more lies 1.68 eV higher.", "Some polarisation reaches 1 per μm at 4.23 eV, and at 4.32 eV all of them do, a spread of 0.08 eV. The first polarisation lies at 24° from a and the last at 47° from b, 86° apart.", "Up to 11 eV, the mean ε₂, smoothed by 0.1 eV, has 5 peaks, of which the lowest in energy and the most prominent are 5.3 at 4.9 eV, 4.2 at 6.0 eV, 4.4 at 7.0 eV and 4.0 at 8.4 eV."]}, "run_times": {"this_property": ["HSE06 single point with band energies (22 atoms, 3×3×3 k-mesh, bands at 9 k-points): 32 s on 16 vCPUs (AMD EPYC).", "r²SCAN single point with independent-particle optics (22 atoms, 48 k-points, 186 bands, k·p interpolation between the k-points): 37 s on 16 vCPUs (AMD EPYC).", "r²SCAN single point with independent-particle optics (22 atoms, 48 k-points, 1 k-point for the optics, 58 empty bands): 20 s on 16 vCPUs (AMD EPYC).", "Together these used 24 vCPU-minutes."]}}